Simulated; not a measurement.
{"formula": "Tl3UF7", "space_group": "Cm", "property": "electric field gradients and quadrupole couplings", "method": {"name": "r²SCAN+U (U = 1 eV on uranium)", "program": "our DFT code", "known_error": "In our tests on 74 crystals, none a known magnet or with a U, 83 quadrupole couplings lay typically 10% from the measured ones, but small ones can be far off, and in four salts with nearly degenerate d orbitals Fe's Mössbauer splittings were mostly 1.6 to 3 times too large."}, "notes": ["The gradients are for atoms at rest. Vzz is the tensor's principal value of largest size. A site's number counts its element's sites in the structure's order.", "Spin–orbit coupling is left out, which can move the gradients at and beside Tl and U. In our tests it moved some heavy elements' by next to nothing, and Bi's in Bi₂Se₃ by over half.", "We haven't compared a gradient at Tl1 and Tl2 with measurement, so the known error doesn't cover it.", "The remaining notes are on the crystal's structure and ground state.", "The ground state's moments on uranium are the spins alone, without the orbital moments that spin–orbit coupling brings. The real moments on uranium, and their order, may be quite different, or they may vanish.", "In our tests on UO₂, CeO₂ and CeF₃, the gap in r²SCAN+U was about 1 to 3 eV too narrow (against the measured gaps in Chen and Kaltsoyannis, J. Phys. Chem. C 126, 11426, 2022; Lukens et al., Chemical Science, 2023; and Itoh et al., Journal of Luminescence, 2009).", "With spin–orbit coupling a gap in r²SCAN+U is usually too narrow, so it needn't be nearer the real one than the gap without.", "r²SCAN+U can choose the wrong magnetic order, or give one to a crystal that really has none."], "caution": "Some of these results are doubtful; see the notes after them.", "values": {"sites": {"Tl1": {"Vzz_1e21_V_per_m2": -7.86, "asymmetry": 0.33}, "Tl2": {"Vzz_1e21_V_per_m2": -6.91, "asymmetry": 0.31}, "U": {"Vzz_1e21_V_per_m2": null}, "F1": {"Vzz_1e21_V_per_m2": 2.69, "asymmetry": 0.8, "Vzz_axis": "at 22° to its shortest bond (to U)"}, "F2": {"Vzz_1e21_V_per_m2": 2.38, "asymmetry": 0.15, "Vzz_axis": "towards a neighbouring U"}, "F3": {"Vzz_1e21_V_per_m2": 2.07, "asymmetry": 0.08, "Vzz_axis": "towards a neighbouring U"}, "F4": {"Vzz_1e21_V_per_m2": 2.47, "asymmetry": 0.79, "Vzz_axis": "towards a neighbouring U"}, "F5": {"Vzz_1e21_V_per_m2": 2.33, "asymmetry": 0.94, "Vzz_axis": "towards a neighbouring U"}}}, "structure": {"cell": {"a": 8.475, "b": 8.52, "c": 7.043, "beta": 117.89}, "sites": [["Tl", "2a", 0, 0, 0], ["Tl", "4b", 0.0129, 0.2447, 0.4789], ["U", "2a", 0.4629, 0, 0.9444], ["F", "2a", 0.1493, 0, 0.7623], ["F", "2a", 0.3701, 0, 0.1911], ["F", "2a", 0.6008, 0, 0.7414], ["F", "4b", 0.152, 0.3262, 0.1648], ["F", "4b", 0.3724, 0.2294, 0.7565]], "relaxed_in": "r²SCAN+U (U = 1 eV on uranium)", "starting_structure": "a calculated one from the Alexandria database"}, "ground_state": {"method": "r²SCAN+U", "program": "our DFT code", "energy_above_hull_meV_per_atom": 20, "magnetic_order": "ferromagnetic", "kind_of_order_is_decided_in_this_method": false}, "repeats": [{"of": "a calculation of field gradients", "report": ["Where the record gives no value, any figure that this repeat has for it isn't a value either.", "Electric field gradients at F, by VASP in r²SCAN+U, for the crystal at rest. Vzz is the tensor's principal value of largest size, in 10²¹ V/m², and η its asymmetry. Every atom is held where it was in our DFT code's calculation of the field gradients.", "F1: Vzz = +2.71 at 22° to its shortest bond (to U) and η = 0.82.", "F2: Vzz = +2.32 towards a neighbouring U and η = 0.15.", "F3: Vzz = +2.02 at 12° to its shortest bond (to U) and η = 0.10.", "F4: Vzz = +2.23 to +2.42 towards a neighbouring U and η = 0.36 to 0.82.", "F5: Vzz = ±2.20 to 2.32 and η = 0.62 to 0.97.", "Of these sites F1 counts, since its gradient is the largest.", "Vzz at other sites: Tl1 −8.04, Tl2 −4.20 to −3.44, U +8.10. Vzz at U is unsure, since the f shell may be partly filled, and this calculation can't be relied on for which of its orbitals are filled.", "Spin–orbit coupling is left out, which can move the gradients at and beside Tl and U.", "VASP can't search for the lowest filling of the f orbitals, so it was started from the one that our DFT code found, and kept that.", "In our tests in r²SCAN, gradients of over 10²¹ V/m² differed between the two codes by 2.5% in the median, and by 14% or more at one site in ten.", "The number of sites follows from the structure, which the repeat holds, so it isn't checked."], "run_times": {"this_calculation": ["Our DFT code, r²SCAN+U single point, 4 runs (11 atoms, spin-polarised): from 48 s (36 k-points, light settings) to 2.8 min (48 k-points) on 4 vCPUs (Intel Xeon), summing to 6.9 min.", "Our DFT code, r²SCAN+U single point (11 atoms, 180 k-points, spin-polarised): 65 s on 16 vCPUs (AMD EPYC).", "Our DFT code, r²SCAN+U search for the lowest filling of the orbitals, 2 runs (11 atoms, 12 k-points, spin-polarised, light settings): 25 to 80 s each on 4 vCPUs (Intel Xeon)."]}}], "notes_on_the_results": {"notes": ["In 10²¹ V/m², Vzz comes out as +6.33 (asymmetry 0.91) at U. That isn't given as a value, since the f shell may be partly filled, and this calculation can't be relied on for which of its orbitals are filled.", "By Löwdin's projections, F1's p orbital along the axis of Vzz holds 1.83 electrons, and the two across it 1.88 each on average; F2's p orbital along the axis of Vzz holds 1.82 electrons, and the two across it 1.87 each on average; F4's p orbital along the axis of Vzz holds 1.82 electrons, and the two across it 1.88 each on average. These counts move charge from anions to cations, so they compare only between sites with like neighbours, and to about 0.03 electron. In our tests an imbalance of under 0.2 electron followed the gradient poorly.", "The gradients are those of the magnetic state, whose order, uneven filling of the orbitals or slight distortion can give a site a gradient or an asymmetry that the structure's symmetry forbids. Where it makes a site's atoms differ, the largest is given. Vzz runs from +2.31 to +2.47 at F4, from +2.24 to +2.33 at F5 and from −6.91 to −5.18 at Tl2.", "Where the asymmetry is near 1, Vzz's sign and axis say little.", "The remaining notes are on the crystal's structure and ground state.", "The magnetic order is undecided, since the lowest states are too close to rank with confidence.", "An order of the f orbitals strains the crystal by up to 0.9% and shifts atoms by up to 0.09 Å, which is averaged out in the structure that is given.", "The electrons with a U may settle in several states, and this is the lowest that a search found in this cell."]}, "run_times": {"this_property": ["Our DFT code, r²SCAN+U single point with electric field gradients (11 atoms, 210 k-points, spin-polarised): 39 s on 16 vCPUs (AMD EPYC).", "Our DFT code, r²SCAN+U single point (11 atoms, 210 k-points, spin-polarised): 1.7 min on 16 vCPUs (Intel Xeon).", "Together these used 38 vCPU-minutes."]}}